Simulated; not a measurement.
{"formula": "Ca2Cu3AgGe4", "space_group": "P-4m2", "property": "orbital make-up of the electronic states", "method": {"name": "r²SCAN, with Löwdin's projections of the states", "program": "our DFT code", "known_error": "In our tests on 61 crystals, our DFT code and VASP agreed within 0.05 eV on a centre and 1 point on a share nine times in ten, but another choice of orbitals often changes a share by 10 to 60% of itself, and typically moves a centre by 0.1 eV, or by 0.3 for an early metal's d and 0.7 for a metal's p."}, "notes": ["Our DFT code projects the states on free atoms' orbitals, made orthogonal by Löwdin's method, and our own script averages over energy, so counts and shares are approximate.", "A shell's centre is the mean energy of the middle 80% of its filled states, over all its element's atoms, and its marks are the means around their 10% and 90% points. Its count includes its share of the bonds, so a formally empty shell has one too.", "Energies are from the Fermi level, and states are counted down to −12 eV, or −17 for Ge 4s and Ge 4p. A shell may have gaps between its marks, so its centre is a mean and needn't be a level. Weight in a distant band can pull a mark far out, and the centre too.", "Densities of states are of both spins, and are converged to about 5%, except beside narrow peaks and in dips. Those at the Fermi level are averaged over about 0.1 eV, so beside a steep edge they take in its tail.", "The rest of the states lies in shells that aren't named, such as most elements' outer s, or in no orbital, as between the atoms. Most metals' empty p shells aren't projected on, so their neighbours' counts and shares take in part of that weight.", "The empty d shell of Ca is projected on for the shares, and not for the counts.", "The d shell of Ca is wide enough to take in part of the neighbours' states, so its weight at the Fermi level can be too high."], "structure": {"cell": {"a": 4.165, "c": 10.387}, "sites": [["Ca", "2g", 0, 0.5, 0.2519], ["Cu", "1a", 0, 0, 0], ["Cu", "2g", 0, 0.5, 0.6287], ["Ag", "1b", 0.5, 0.5, 0], ["Ge", "1c", 0.5, 0.5, 0.5], ["Ge", "1d", 0, 0, 0.5], ["Ge", "2g", 0, 0.5, 0.8571]], "relaxed_in": "r²SCAN", "starting_structure": "a calculated one from the Alexandria database"}, "values": {"filled_shells": {"Cu 3d": {"electrons_per_atom": 9.7, "centre_eV": -3.4, "lower_mark_eV": -4.4, "upper_mark_eV": -2.3}, "Ag 4d": {"electrons_per_atom": 9.7, "centre_eV": -5.41, "lower_mark_eV": -6.1, "upper_mark_eV": -3.8}, "Ge 4s": {"electrons_per_atom": 1.6, "centre_eV": -8.53, "lower_mark_eV": -10.8, "upper_mark_eV": -2.6}, "Ge 4p": {"electrons_per_atom": 3.4, "centre_eV": -2.93, "lower_mark_eV": -6.3, "upper_mark_eV": -0.5}}, "states_at_the_fermi_level_per_eV_per_atom": 0.35, "mean_states_per_eV_per_atom_in_ranges_from_the_fermi_level": {"−1.5 to 0 eV": 0.46, "−0.3 to 0 eV": 0.4, "0 to 0.3 eV": 0.35, "0 to 1.5 eV": 0.28}, "shares_at_the_fermi_level_percent": {"Ge 4p": 56, "Ca 3d": 15, "Cu 3d": 11, "Ge 4s": 6, "Ag 4d": 3, "the rest": 9}, "states_at_the_fermi_level_per_eV_per_atom_of_its_element": {"Ca 3d": 0.26, "Cu 3d": 0.13, "Ag 4d": 0.11, "Ge 4s": 0.055, "Ge 4p": 0.49}}, "ground_state": {"method": "r²SCAN", "program": "our DFT code", "energy_above_hull_meV_per_atom": 69, "magnetic_order": "none"}, "notes_on_the_results": {"notes": ["Within 1.5 eV of the Fermi level the density of states, per eV and atom and averaged over about 0.1 eV, is highest (0.52) at −1.45 eV. Within 1.5 eV of the Fermi level it is lowest (0.13) at +1.15 eV."]}, "run_times": {"this_property": ["Our DFT code, r²SCAN single point with density of states, 2 runs (10 atoms, 324 k-points, 1,792-point k-mesh for the density of states): 27 to 35 s each on 16 vCPUs (AMD EPYC).", "Of these, the runs added for the analysis of the shells (methods run: r²SCAN) used 9.3 vCPU-minutes.", "Of these, the runs added for the analysis of the Fermi level (methods run: r²SCAN) used 7.2 vCPU-minutes.", "A calculation may also rest on runs that weren't added for it."]}}